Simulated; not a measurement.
{"formula": "Ba6P3N", "space_group": "R-3", "property": "band gap", "method": {"name": "HSE06, without phonons or spin–orbit coupling, but for the values that name the coupling", "program": "dft", "known_error": "In our tests on 150 semiconductors to which it gave 1 to 4 eV, HSE06 missed the measured gap by 0.3 eV on average, and was up to about 1 eV too narrow in ionic ones."}, "notes": ["Coordinates of k are in the reciprocal axes of the conventional cell."], "values": {"band_gap_eV": 1.37, "gap_type": "indirect", "valence_top_at": "zone-boundary point k = (0.5, 0.5, 0)", "conduction_bottom_at": "Γ", "least_direct_gap_eV": 1.45, "least_direct_gap_at": "Γ", "band_gap_with_spin_orbit_eV": 1.35}, "structure": {"cell": {"a": 13.417, "c": 13.968}, "sites": [["Ba", "18f", 0.0356, 0.1983, 0.3981], ["Ba", "18f", 0.0354, 0.1927, 0.902], ["P", "18f", 0.0531, 0.2714, 0.1773], ["N", "3a", 0, 0, 0], ["N", "3b", 0, 0, 0.5]], "relaxed_in": "r²SCAN+rVV10", "starting_structure": "a calculated one from the Alexandria database"}, "ground_state": {"method": "r²SCAN+rVV10", "program": "dft", "energy_above_hull_meV_per_atom": 70, "band_gap_eV": 0.91, "magnetic_order": "none"}, "notes_on_the_results": {"notes": ["The gap with spin–orbit coupling is HSE06's, less the 0.02 eV that the coupling takes from the gap in r²SCAN on this structure."]}, "run_times": {"this_property": ["HSE06 single point with band energies (20 atoms, 3×3×3 k-mesh, bands at 4 k-points): 34 s on 32 vCPUs (AMD EPYC).", "r²SCAN single point (20 atoms, 3×3×3 k-mesh): 15 s on 4 vCPUs (AMD EPYC).", "r²SCAN single point (20 atoms, 54 k-points): 11 s on 16 vCPUs (AMD EPYC).", "r²SCAN single point with band energies, 2 runs (20 atoms, 54 k-points): 14 s (bands at 17 k-points) and 18 s (bands at 33 k-points) on 16 vCPUs (AMD EPYC).", "r²SCAN+SOC single point with band energies (20 atoms, 3×3×3 k-mesh, with a search for the band edges over many further k-points): 29 s on 16 vCPUs (AMD EPYC).", "Together these used 38 vCPU-minutes.", "Of these, the runs added for a study of the band edges with spin–orbit coupling (methods run: r²SCAN, r²SCAN+SOC) used 20 vCPU-minutes.", "A calculation may also rest on runs that weren't added for it."]}}